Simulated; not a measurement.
{"formula": "MnAlGe", "space_group": "Amm2", "property": "band gap", "method": {"name": "HSE06, without phonons or spin–orbit coupling", "program": "dft", "known_error": "In our tests HSE06 closed several narrow gaps, of up to 0.3 eV, and an optical one of 0.75 eV. A zero can also be false where the real crystal has a lower symmetry."}, "notes": ["The remaining notes are on the crystal's structure and ground state.", "r²SCAN can give a metal moments that are too large, or that the real one lacks, and can choose the wrong order."], "caution": "The crystal's structure or ground state is in some doubt; see the notes after the results.", "values": {"band_gap_eV": 0.0}, "measured": ["Measured on MnAlGe (P4/nmm): band gap 0 eV (metallic, no gap)."], "structure": {"cell": {"a": 4.275, "b": 5.292, "c": 8.549}, "sites": [["Mn", "4d", 0, 0.2456, 0], ["Al", "2a", 0, 0, 0.2545], ["Al", "2b", 0.5, 0, 0.4899], ["Ge", "2a", 0, 0, 0.7465], ["Ge", "2b", 0.5, 0, 0.0212]], "relaxed_in": "r²SCAN", "starting_structure": "a calculated one from the Alexandria database"}, "ground_state": {"method": "r²SCAN", "program": "dft", "energy_above_hull_meV_per_atom": 132, "band_gap_eV": 0.0, "magnetic_order": "antiferromagnetic"}, "notes_on_the_results": {"notes": ["The remaining notes are on the crystal's structure and ground state.", "Another structure of this formula, a measured one (COD 9008318) in space group P4/nmm, lies 112 meV per atom below the crystal."]}, "run_times": {"this_property": ["HSE06 single point with band energies (12 atoms, 5×5×5 k-mesh, bands at 9 k-points, spin-polarised): 67 s on 16 vCPUs (AMD EPYC).", "HSE06 single point (12 atoms, 5×5×5 k-mesh, spin-polarised): 34 s on 16 vCPUs (AMD EPYC).", "Together these used 27 vCPU-minutes."]}}